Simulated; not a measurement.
{"material": "amorphous SiO₂/largely crystalline HfO₂ with an oxide layer of 75% Ba and 25% Po", "family": "dipole layers between amorphous silica and largely crystalline hafnia", "design": {"dopant": "Ba", "codopant": "Po", "share": 25}, "added_cations_1e14_per_cm2": {"Ba": 5.44, "Po": 1.81}, "method": "Learned potentials made this structure. NEP89 quenched the two films, and PET-MAD relaxed them, and then, with every mass set to 25 u, melted the middle of the stack at 5000 K, held it at 3200 K for 4.5 ps, cooled it to 1400 K in 9 ps and then to 100 K, and relaxed it. r²SCAN at 500 eV (PAW, Γ point, dipole correction) then relaxed it for up to 12 steps, towards 0.12 eV/Å. Atoms tagged 0 stayed where the potentials put them, and those tagged 2 moved as one body. The undoped stacks' and crystalline oxides' values were calculated beforehand in the DFT code, with the same PAW files. A threshold shift is the vacuum step of a blank, which is the same stack with a layer of HfO₂, less this stack's.", "check_against_measurements": "This method missed its check: for six elements, differences between mean shifts were 0.32 V off, where 0.25 was allowed and predicting no change gives 0.44. That supports a large change's direction, and not its size. The other quantities are unchecked. No measured shift was compared for Ba. No measured shift was compared for Po.", "limits": "There is no silicon channel, gate metal or fixed charge, and the layer was put at the interface by hand. The potentials have no explicit long-range electrostatics. PET-MAD's energies favour large dipoles more than r²SCAN's do, so it probably exaggerates differences between layers. The slab's free faces can set its gap. The melt's height is fixed by an assumed volume for each oxide, which the added thickness mostly repeats.", "note": "This is one small glass. Its step scatters from glass to glass by 0.6 to 1.2 V, depending on the layer, so only the mean of many is a prediction. A state's shares are as the DFT code divides it among the atoms, and another division would give other shares.", "zero_of_the_shifts": "The blank only adds HfO₂ to HfO₂, which should shift nothing, yet its vacuum step lies 0.26 ± 0.05 V from that of the stack with no layer, for an unknown cause. So the zero of these shifts is unsure by about that much, and those from the blank were mostly more negative than the measured ones.", "threshold_shift_of_all_cells_V": {"mean": -1.208, "standard_error": 0.083, "cells": 128, "mean_from_the_stack_with_no_layer": -0.944}, "r2SCAN": {"vacuum_step_hafnia_less_silica_eV": 0.509, "slab_gap_eV": 2.975, "highest_filled_state_shares": {"O": 0.96, "Si": 0.0, "Hf": 0.04, "Ba": 0.0, "Po": 0.0}, "lowest_empty_state_shares": {"O": 0.47, "Si": 0.01, "Hf": 0.06, "Ba": 0.06, "Po": 0.4}, "threshold_shift_V": -2.117, "largest_force_left_eV_per_angstrom": 0.119, "dopants": {"Ba": {"effective_coordination_number": 5.57, "oxygen_bond_angstrom": 2.741, "share_of_its_oxygens_on_Si": 0.28, "share_of_its_oxygens_on_Hf": 0.76}, "Po": {"effective_coordination_number": 3.85, "oxygen_bond_angstrom": 2.097, "share_of_its_oxygens_on_Si": 0.22, "share_of_its_oxygens_on_Hf": 0.78}}, "Si_O_Si_bridges": 45, "oxygens_on_one_Si": 6, "O_O_bonds": 0}, "structure_from_the_learned_potentials": {"cell_angstrom": [10.5, 10.5, 30.0], "elements": "O O O Si O Si O Si O O O Si Si O Si O Si O O Si O O O Si Si O O O Si Si O Si O Si O Si O Si O Si O O Si O Si O O O O Si O O O O O O O O O O Si O Si O Si O O O O O Si O Hf Hf O Hf O O O O O O Hf O Hf Hf O Hf O Hf O O O O O Hf Hf Hf O O Hf O Hf O O O O Hf Hf O O O Hf O O O Hf O O Hf O O O Hf O O O O O O Hf O Hf O O O Hf O O Hf O O Hf O O Ba O Po Ba O Ba Ba O O Ba O O O Ba O Po O", "tags": "111010011010001111101001000000111001010101100100101101010011110010001110222112122122121111221112111212121121212122121122212221212111212212121221111111111111111111", "positions_angstrom": [[2.573, 5.94, 10.203], [3.634, 1.75, 11.828], [4.682, 0.288, 10.043], [3.048, 6.274, 8.692], [5.89, 5.836, 10.041], [3.704, 4.766, 6.227], [3.866, 1.414, 7.737], [5.073, 8.411, 11.822], [1.52, 0.861, 13.437], [5.513, 8.206, 5.612], [6.804, 4.827, 12.448], [8.765, 9.824, 6.545], [5.03, 0.634, 8.554], [2.208, 0.648, 5.788], [3.506, 0.283, 11.132], [6.136, 8.835, 12.953], [5.637, 7.23, 9.256], [8.279, 9.353, 11.621], [8.397, 1.287, 10.107], [8.962, 6.721, 6.736], [4.343, 6.971, 11.972], [8.94, 5.704, 8.016], [10.147, 10.12, 5.7], [3.011, 6.007, 11.765], [7.987, 1.631, 8.531], [7.657, 6.452, 5.765], [0.04, 3.918, 9.173], [5.44, 9.821, 7.663], [5.764, 9.775, 6.056], [8.961, 4.293, 8.812], [3.863, 9.511, 12.068], [7.767, 8.686, 13.039], [0.823, 1.591, 9.011], [3.611, 1.467, 6.137], [2.461, 5.691, 5.624], [7.174, 5.863, 13.722], [8.666, 0.412, 7.734], [0.382, 1.847, 12.892], [1.766, 6.825, 7.871], [0.974, 0.014, 9.254], [6.324, 6.992, 7.809], [7.974, 4.295, 10.13], [3.802, 3.217, 11.118], [6.371, 1.542, 8.604], [6.106, 6.777, 6.204], [9.634, 0.854, 12.335], [8.414, 3.063, 7.882], [5.112, 5.533, 5.801], [2.172, 10.351, 10.342], [1.471, 6.856, 6.262], [5.908, 8.366, 10.396], [10.228, 9.894, 10.083], [4.819, 0.511, 5.46], [3.502, 4.459, 12.133], [8.879, 8.308, 7.141], [5.399, 3.402, 10.73], [3.632, 4.993, 7.847], [3.628, 3.132, 5.814], [1.937, 6.481, 12.813], [0.732, 2.683, 11.495], [9.098, 0.109, 11.0], [5.531, 3.07, 18.06], [1.202, 9.896, 6.207], [1.726, 8.403, 5.727], [6.529, 4.601, 10.835], [1.096, 9.805, 7.811], [4.09, 7.516, 8.89], [7.354, 10.024, 5.728], [10.203, 2.808, 13.97], [2.684, 3.236, 9.919], [1.065, 2.905, 9.938], [10.402, 6.494, 5.994], [4.115, 9.38, 24.106], [9.372, 9.375, 24.118], [5.262, 0.627, 24.54], [4.386, 9.894, 19.475], [2.696, 2.851, 18.248], [0.336, 2.375, 22.721], [7.938, 2.697, 16.592], [5.587, 5.879, 22.721], [5.258, 4.13, 24.535], [9.409, 0.074, 19.765], [4.111, 5.876, 24.105], [8.118, 2.375, 22.535], [7.113, 4.501, 16.952], [1.453, 0.627, 23.003], [0.097, 1.056, 16.994], [6.427, 1.324, 17.144], [6.974, 7.454, 20.946], [5.896, 2.396, 20.234], [0.339, 9.377, 22.723], [8.113, 5.878, 22.534], [4.166, 4.607, 19.914], [1.384, 7.532, 20.852], [6.63, 4.217, 20.848], [1.448, 7.626, 22.999], [2.704, 6.066, 20.364], [9.302, 1.602, 18.522], [3.769, 7.306, 16.086], [2.822, 0.632, 24.478], [7.798, 9.306, 20.392], [0.015, 7.621, 24.533], [5.784, 6.035, 20.15], [5.258, 7.627, 24.536], [9.431, 8.156, 20.264], [6.575, 0.559, 20.934], [8.076, 0.627, 24.496], [3.854, 4.381, 17.816], [4.112, 2.376, 24.108], [6.217, 9.067, 19.131], [2.861, 5.873, 22.516], [2.665, 4.484, 16.035], [1.449, 4.125, 23.001], [2.867, 9.388, 22.518], [5.904, 6.595, 14.397], [5.593, 9.38, 22.726], [2.046, 2.415, 20.101], [7.819, 4.965, 14.919], [2.818, 4.128, 24.474], [9.37, 2.372, 24.118], [0.333, 5.874, 22.718], [0.742, 7.076, 15.892], [8.073, 7.628, 24.491], [6.703, 4.128, 23.017], [0.015, 4.124, 24.535], [0.251, 8.765, 18.036], [2.865, 2.375, 22.517], [8.69, 5.18, 17.78], [2.819, 7.629, 24.468], [5.742, 1.322, 15.364], [2.03, 7.817, 17.112], [1.436, 0.561, 20.768], [9.367, 5.873, 24.117], [7.461, 2.027, 19.093], [8.072, 4.126, 24.491], [8.122, 9.385, 22.535], [0.626, 9.27, 20.005], [0.019, 0.624, 24.538], [1.613, 4.278, 20.87], [6.707, 0.628, 23.02], [4.105, 1.352, 20.075], [5.592, 2.377, 22.727], [6.702, 7.628, 23.018], [0.158, 2.7, 19.349], [8.056, 10.487, 17.224], [1.023, 8.708, 13.415], [5.14, 4.606, 16.048], [3.908, 5.692, 14.823], [0.026, 4.611, 15.912], [4.268, 7.296, 20.367], [2.948, 1.291, 15.778], [7.646, 2.231, 13.893], [1.736, 9.529, 15.912], [2.444, 6.055, 18.34], [6.228, 8.364, 16.545], [4.8, 0.107, 17.662], [5.975, 5.863, 18.197], [2.636, 9.116, 18.877], [9.489, 5.52, 20.256], [8.376, 9.378, 14.329], [10.031, 9.734, 16.358], [8.101, 7.056, 13.062]]}, "structure_after_r2SCAN": {"cell_angstrom": [10.5, 10.5, 30.0], "elements": "O O O Si O Si O Si O O O Si Si O Si O Si O O Si O O O Si Si O O O Si Si O Si O Si O Si O Si O Si O O Si O Si O O O O Si O O O O O O O O O O Si O Si O Si O O O O O Si O Hf Hf O Hf O O O O O O Hf O Hf Hf O Hf O Hf O O O O O Hf Hf Hf O O Hf O Hf O O O O Hf Hf O O O Hf O O O Hf O O Hf O O O Hf O O O O O O Hf O Hf O O O Hf O O Hf O O Hf O O Ba O Po Ba O Ba Ba O O Ba O O O Ba O Po O", "tags": "111010011010001111101001000000111001010101100100101101010011110010001110222112122122121111221112111212121121212122121122212221212111212212121221111111111111111111", "positions_angstrom": [[2.53, 5.928, 10.17], [3.652, 1.786, 11.794], [4.665, 0.298, 10.04], [3.048, 6.274, 8.692], [5.884, 5.837, 10.019], [3.704, 4.766, 6.227], [3.866, 1.414, 7.737], [5.056, 8.425, 11.795], [1.589, 0.71, 13.153], [5.513, 8.206, 5.612], [6.739, 4.739, 12.377], [8.765, 9.824, 6.545], [5.03, 0.634, 8.554], [2.208, 0.648, 5.788], [3.483, 0.304, 11.147], [6.145, 8.836, 12.91], [5.636, 7.233, 9.253], [8.251, 9.311, 11.489], [8.403, 1.297, 10.093], [8.962, 6.721, 6.736], [4.295, 6.998, 11.903], [8.94, 5.704, 8.016], [10.147, 10.12, 5.7], [2.994, 6.0, 11.716], [7.987, 1.631, 8.531], [7.657, 6.452, 5.765], [0.04, 3.918, 9.173], [5.44, 9.821, 7.663], [5.764, 9.775, 6.056], [8.961, 4.293, 8.812], [3.871, 9.53, 12.062], [7.766, 8.605, 12.896], [0.816, 1.594, 8.965], [3.611, 1.467, 6.137], [2.461, 5.691, 5.624], [7.095, 5.808, 13.616], [8.666, 0.412, 7.734], [0.429, 1.753, 12.808], [1.766, 6.825, 7.871], [0.982, 0.024, 9.243], [6.324, 6.992, 7.809], [7.968, 4.293, 10.107], [3.811, 3.221, 11.041], [6.371, 1.542, 8.604], [6.106, 6.777, 6.204], [9.614, 0.82, 12.3], [8.414, 3.063, 7.882], [5.112, 5.533, 5.801], [2.188, 10.359, 10.3], [1.471, 6.856, 6.262], [5.903, 8.379, 10.374], [10.234, 9.898, 10.053], [4.819, 0.511, 5.46], [3.541, 4.468, 12.05], [8.879, 8.308, 7.141], [5.378, 3.389, 10.58], [3.632, 4.993, 7.847], [3.628, 3.132, 5.814], [1.907, 6.406, 12.773], [0.715, 2.661, 11.448], [9.086, 0.091, 10.959], [5.292, 3.072, 17.889], [1.202, 9.896, 6.207], [1.726, 8.403, 5.727], [6.503, 4.569, 10.772], [1.096, 9.805, 7.811], [4.09, 7.516, 8.89], [7.354, 10.024, 5.728], [10.379, 2.661, 13.996], [2.674, 3.228, 9.863], [1.064, 2.896, 9.903], [10.402, 6.494, 5.994], [3.801, 9.398, 23.865], [9.057, 9.393, 23.877], [4.947, 0.645, 24.299], [4.136, 9.94, 19.256], [2.419, 2.881, 18.0], [0.021, 2.393, 22.481], [7.867, 2.719, 16.591], [5.273, 5.897, 22.48], [4.943, 4.148, 24.294], [9.117, 0.052, 19.429], [3.797, 5.894, 23.865], [7.803, 2.393, 22.294], [6.932, 4.512, 16.823], [1.138, 0.645, 22.763], [-0.154, 0.976, 16.785], [6.142, 1.308, 16.966], [6.672, 7.493, 20.703], [5.602, 2.403, 20.029], [0.024, 9.395, 22.482], [7.798, 5.897, 22.294], [3.876, 4.593, 19.719], [1.093, 7.53, 20.602], [6.355, 4.212, 20.621], [1.133, 7.644, 22.759], [2.406, 6.069, 20.144], [9.008, 1.645, 18.227], [3.58, 7.356, 15.877], [2.507, 0.65, 24.238], [7.515, 9.346, 20.172], [-0.3, 7.639, 24.292], [5.498, 6.035, 19.999], [4.943, 7.645, 24.296], [9.14, 8.183, 20.111], [6.191, 0.525, 20.704], [7.761, 0.645, 24.256], [3.64, 4.379, 17.638], [3.798, 2.394, 23.867], [5.955, 9.101, 18.879], [2.546, 5.892, 22.276], [2.538, 4.462, 15.79], [1.134, 4.143, 22.76], [2.552, 9.406, 22.278], [5.836, 6.563, 14.251], [5.278, 9.398, 22.486], [1.746, 2.44, 19.865], [7.737, 4.891, 14.795], [2.504, 4.146, 24.234], [9.055, 2.391, 23.877], [0.018, 5.892, 22.477], [0.574, 7.038, 15.689], [7.758, 7.646, 24.251], [6.389, 4.146, 22.776], [-0.3, 4.142, 24.295], [0.025, 8.636, 17.883], [2.551, 2.393, 22.276], [8.448, 5.367, 17.57], [2.504, 7.647, 24.228], [5.605, 1.574, 15.164], [1.827, 7.818, 16.932], [1.108, 0.606, 20.523], [9.052, 5.891, 23.876], [7.154, 1.917, 18.91], [7.757, 4.144, 24.25], [7.807, 9.403, 22.295], [0.328, 9.288, 19.816], [-0.296, 0.642, 24.298], [1.295, 4.292, 20.619], [6.393, 0.646, 22.78], [3.79, 1.386, 19.827], [5.277, 2.395, 22.487], [6.388, 7.646, 22.777], [-0.127, 2.742, 19.024], [7.741, 10.475, 16.883], [0.874, 8.61, 13.328], [5.003, 4.695, 15.934], [3.775, 5.703, 14.692], [-0.077, 4.574, 15.951], [3.969, 7.287, 20.135], [2.652, 1.323, 15.636], [7.728, 2.212, 13.92], [1.457, 9.524, 15.716], [2.214, 6.049, 18.088], [6.07, 8.241, 16.472], [4.524, 0.136, 17.403], [5.761, 5.862, 18.058], [2.404, 9.156, 18.655], [9.193, 5.597, 20.072], [8.497, 9.268, 14.133], [9.804, 9.638, 16.23], [8.032, 6.97, 12.893]]}, "run_times": ["melt and quench of 2 cells with the learned potential PET-MAD, 64 runs (162 atoms): 1,970 to 12,846 s each on 4 vCPUs (AMD EPYC, Intel Xeon).", "r²SCAN relaxation, 128 runs (162 atoms): 371 to 2,532 s each on 16 vCPUs (AMD EPYC, Intel Xeon).", "HSE06 single point, 4 runs (162 atoms): 584 to 1,464 s each on 16 vCPUs (AMD EPYC, Intel Xeon)."]}